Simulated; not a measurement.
{"formula": "Y3PdAl2", "space_group": "P4/mmm", "property": "plasma frequency and Fermi velocity", "method": {"name": "r²SCAN", "program": "The DFT code and BoltzTraP2 26.3.1", "known_error": "In our tests on 28 metals, its plasma frequencies missed the measured ones by 13% in the median and were mostly too high, most of all in the magnets Fe and FeSn, at 1.7 and 2.6 times the measured."}, "notes": ["BoltzTraP2 interpolated the bands from 355 irreducible k-points. The sums over the Fermi surface are at 300 K, without spin–orbit coupling. The plasma frequency is Drude's, unscreened. All electrons are taken to have one mean free path λ, which isn't calculated. Correlations that make electrons heavier are left out."], "values": {"plasma_frequency_eV": 3.39, "rms_fermi_velocity_1e5_m_per_s": 5.31, "resistivity_times_mean_free_path_1e-16_ohm_m2": 23.6, "lowest_plasma_frequency_eV": 3.04, "highest_plasma_frequency_eV": 3.55, "resistivity_times_mean_free_path_along_best_axis_1e-16_ohm_m2": 21.5, "resistivity_times_mean_free_path_along_worst_axis_1e-16_ohm_m2": 29.3}, "structure": {"cell": {"a": 3.563, "c": 10.773}, "sites": [["Y", "1a", 0, 0, 0], ["Y", "2g", 0, 0, 0.3427], ["Pd", "1d", 0.5, 0.5, 0.5], ["Al", "2h", 0.5, 0.5, 0.1703]], "relaxed_in": "r²SCAN", "starting_structure": "a calculated one from the Alexandria database"}, "ground_state": {"method": "r²SCAN", "program": "dft", "energy_above_hull_meV_per_atom": 42, "magnetic_order": "none"}, "notes_on_the_results": {"notes": ["The plasma frequency is 3.55 eV in the ab plane and 3.04 along c, with a root mean square of 3.39. On their own k-mesh, these sums have 0.36 states per eV and atom at the Fermi level.", "The resistivity times λ is 21.5 × 10⁻¹⁶ Ω m² in the ab plane and 29.3 along c, with a harmonic mean of 23.6."]}, "run_times": {"this_property": ["r²SCAN single point with band energies, 2 runs (6 atoms, 324 k-points): 9 s (bands at 60 k-points) and 10 s (bands at 156 k-points) on 4 vCPUs (AMD EPYC).", "r²SCAN single point with band energies, 3 runs (6 atoms, 324 k-points): from 7 s to 7 s (both of those: bands at 320 k-points) on 16 vCPUs (AMD EPYC), summing to 21 s.", "BoltzTraP2, band interpolation and Boltzmann transport, 3 runs (6 atoms, 6 bands): from 5 s (60 irreducible k-points) to 6 s (355 irreducible k-points) on 4 vCPUs (AMD EPYC), summing to 17 s.", "Together these used 8.0 vCPU-minutes."]}}